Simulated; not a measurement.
{"step": "CCCH2O* → CCCHO* + H*", "face": "Cu(111)", "about": "Part of a network of reactions for the thermal atomic layer deposition of Cu on itself. The slab was cut from the crystal at rev-vdW-DF2's lattice (a = 3.608 Å), and is 6.2 Å thick, with its lowest 50% of atoms held. In rev-vdW-DF2's tests of this slab with Cl, CO and an adatom, a finer k-mesh than the energies' moved an energy of adsorption by up to 0.02 eV (1.4%), a wider cell (where the site was the same) by 0.03 eV (2.2%), and more held layers by 0.04 eV (3.0%), where the percentages are of those energies' mean size.", "method": "Plane-wave PAW DFT in our DFT code. rev-vdW-DF2 made the structures and vibrations, from starts that learned potentials proposed, and r²SCAN+rVV10, optB88-vdW and RPBE are single points on those structures. optB88-vdW is close kin to rev-vdW-DF2, so their agreement shows little, and RPBE has no dispersion, so it binds large fragments too weakly. A star marks what is adsorbed. Each fragment is alone in its cell on a clean face, where a film that grows is crowded and rough. Energies are electronic, with no zero-point energy unless they say so. The slab is Cu64, with its lowest 32 atoms held, in a cell of 0.90 nm² by 22.5 Å, with a dipole correction. Its k-mesh is 2×2 shifted for structures and 4×4 shifted for energies, which are extrapolated from a Gaussian smearing of 0.2 eV. Each energy had a search for lower electronic states. rev-vdW-DF2's also tested for a magnet, and the other methods have spin only where it found one. Wavenumbers are with the slab held still, so by the reduced mass the stretch of a bond to one of its atoms is too low, by up to about half where that atom is much the lighter. Reactants and products are each at their lowest found, and apart, from runs that aren't among those timed here. Atoms count as bonded within 1.22 times the sum of their covalent radii plus 0.1 Å, and hollows of different stacking aren't told apart.", "search": "The learned potential PET-MAD began 18 scans and 40 guesses with the bonds half made, and refined the lowest, which it also tried at 24 other places. Another learned potential climbed from 32 copies of the lowest tops. DFT tried 4 of the lowest paths, and a lower one may exist. Moves between sites and conformers are taken to be faster than the step. One calculator jumped between all these structures, which is the likely cause of any warning on its trajectory's energy.", "known_errors": ["Against 15 barriers of small molecules on Ru, Rh, Ir and NiAl, derived from measurements (three are those of functionals that match molecular beams, one of them RPBE), the mean absolute error was 0.41 eV (46% of the mean size) in rev-vdW-DF2, 0.50 (55%) in r²SCAN+rVV10, 0.35 (39%) in optB88-vdW and 0.16 (18%) in RPBE. On average rev-vdW-DF2 put the 7 from the gas 0.56 eV (77%) too low, the 5 splittings on the surface 0.29 eV (31%) too low and the 3 recombinations 0.28 eV (22%) too high. In rev-vdW-DF2, 29 differences between them of over 0.2 eV (0.87 on average) were 58% off, and 86% had the right sign. So rev-vdW-DF2 missed our pass mark (0.2 eV and 25%, with differences under 50% off and 85% right in sign). RPBE met it. Trends between faces are barely tested. No measured case had a halogen, a precursor or a large ligand, or was on Mo or a silicide.", "A random 162 steps were searched again on PET-MAD alone, about three times as hard and from another seed. In rev-vdW-DF2 its top was over 0.1 eV lower (about 14% of a typical barrier) in 24, and that much higher in 11. Only 10 of the lower ones were converged saddles that lead to the products, and those were at most 0.5 eV lower.", "As a test of the program alone, VASP made r²SCAN+rVV10 single points on the same structures for 1099 steps of smaller fragments without spin. Its barriers differed from our DFT code's by a mean 0.004 eV (0.6% of their mean size), and by at most 0.03."], "outcome": "The top is a saddle that was converged on DFT's forces, with a negative curvature along its mode. DFT relaxations from its two sides gave the structures before and after it. Those could stop at 0.05 eV/Å, so either may be a shelf and no true minimum.", "top_above_the_reactants_eV": {"rev-vdW-DF2": 1.06, "r²SCAN+rVV10": 1.07, "optB88-vdW": 1.15, "RPBE": 1.1, "range": "0.09 eV, 8% of their mean size (0.09 eV without RPBE)"}, "reaction_energy_eV": {"rev-vdW-DF2": 0.23, "r²SCAN+rVV10": 0.25, "optB88-vdW": 0.25, "RPBE": 0.12, "range": "0.13 eV, 61% of their mean size (0.02 eV without RPBE)", "signs": "agree"}, "rates": {"about": "By transition-state theory, at kT/h over the highest in free energy of the top and the two sides, with no tunnelling, diffusion or count of equivalent paths. Where two fragments meet, a constant is per site, and is to be multiplied by both coverages. The adsorbate's atoms vibrate harmonically on a rigid slab, with imaginary modes and those under 50 cm⁻¹ raised to that, which understates the entropy of what is loosely bound.", "°C": [200, 300, 400], "forward": {"rev-vdW-DF2_zero_point_change_to_the_top_eV": -0.18, "rev-vdW-DF2_prefactor_over_the_top_at_300_°C_per_s": "9.5e+12", "log10_rate_constant_per_s": {"rev-vdW-DF2": [3.5, 5.2, 6.5], "r²SCAN+rVV10": [3.4, 5.2, 6.4], "optB88-vdW": [2.6, 4.4, 5.8], "RPBE": [3.1, 4.9, 6.2], "range": [0.9, 0.8, 0.7], "range_without_RPBE": [0.9, 0.8, 0.7]}}, "backward": {"rev-vdW-DF2_zero_point_change_to_the_top_eV": -0.02, "rev-vdW-DF2_prefactor_over_the_top_at_300_°C_per_s": "1.4e+12", "log10_rate_constant_per_s": {"rev-vdW-DF2": [3.5, 5.0, 6.1], "r²SCAN+rVV10": [3.7, 5.2, 6.2], "optB88-vdW": [2.8, 4.4, 5.6], "RPBE": [1.9, 3.7, 5.0], "range": [1.8, 1.5, 1.2], "range_without_RPBE": [0.9, 0.8, 0.6]}}}, "in_rev-vdW-DF2": {"apart": {"CCCH2O*": "C to 3 Cu; C to 1 Cu; O to 2 Cu", "CCCHO*": "C to 3 Cu; O to 1 Cu", "H*": "H to 3 Cu"}, "along_the_path": {"before": {"eV_against_the_top_on_the_structures_mesh": -1.04, "parting_C3–H4_Å": 1.11, "bonded": "C to 3 Cu; C to 1 Cu; O to 2 Cu"}, "top": {"eV_against_the_top_on_the_structures_mesh": 0.0, "parting_C3–H4_Å": 1.63, "bonded": "C to 3 Cu (×2); C to 1 Cu; H to 1 Cu; O to 1 Cu"}, "after": {"eV_against_the_top_on_the_structures_mesh": -0.81, "parting_C3–H4_Å": 3.5, "bonded": "C to 3 Cu; C to 1 Cu; H to 3 Cu; O to 1 Cu"}}, "at_the_top": {"bonds_to_the_slab_Å": {"C1–Cu(s)": [1.93, 2.1, 2.1], "C2–Cu(s)": [2.13, 2.29, 2.38], "C3–Cu(s)": [2.36], "H4–Cu(s)": [1.62], "O6–Cu(s)": [2.02]}, "own_bonds_Å": {"C1–C2": 1.29, "C2–C3": 1.47, "C3–H5": 1.1, "C3–O6": 1.3}, "bader_charge_e": -1.07, "bader_charges_e": {"C1": -0.31, "C2": -0.41, "C3": 0.77, "H4": -0.14, "H5": 0.08, "O6": -1.07}, "work_function_eV": {"clean": 5.02, "with_it": 4.88}, "d_band_centre_of_the_bonded_atoms_when_clean_eV": -2.44, "largest_move_of_a_slab_atom_Å": 0.17, "wavenumbers_cm-1": "950i 109 137 179 261 272 300 378 446 573 712 875 977 1225 1278 1485 1720 2944", "structure_Å": "C1 0.00 0.00 1.38; C2 1.02 -0.76 1.61; C3 1.93 -1.76 2.19; H4 3.34 -1.45 1.45; H5 2.40 -1.45 3.14; O6 1.66 -3.02 2.02; Cu(s) -1.27 0.82 0.17; Cu(s) -0.04 -1.50 -0.09; Cu(s) 1.37 0.88 0.04; Cu(s) 2.66 -1.35 -0.02; Cu(s) 1.31 -3.65 0.14"}}, "run_times": ["a search for a fragment's poses with the learned potential PET-MAD (70 atoms): 466 s on 16 vCPUs (Intel Xeon).", "a search for a step's saddles with the learned potential PET-MAD (70 atoms): 623 s on 16 vCPUs (AMD EPYC).", "rev-vdW-DF2 search for a saddle and its ends in our DFT code, with the learned potential PET-MAD choosing the steps, 2 runs (70 atoms): 631 to 838 s each on 16 vCPUs (AMD EPYC, Intel Xeon).", "rev-vdW-DF2 relaxation of a slab in our DFT code (64 atoms): 33 s on 16 vCPUs (AMD EPYC).", "rev-vdW-DF2 single point on a slab in our DFT code, with a search for lower electronic states, 3 runs (64 to 70 atoms): 61 to 339 s each on 16 vCPUs (AMD EPYC, Intel Xeon).", "r²SCAN+rVV10 single point on a slab in our DFT code, with a search for lower electronic states, 2 runs (64 to 70 atoms): 156 to 346 s each on 16 vCPUs (AMD EPYC, Intel Xeon).", "optB88-vdW single point on a slab in our DFT code, with a search for lower electronic states, 2 runs (64 to 70 atoms): 51 to 148 s each on 16 vCPUs (AMD EPYC, Intel Xeon).", "RPBE single point on a slab in our DFT code, with a search for lower electronic states, 2 runs (64 to 70 atoms): 42 to 44 s each on 16 vCPUs (AMD EPYC).", "searches for saddles and their ends with a learned potential, and not DFT (70 atoms): 17 s on one shared H100.", "rev-vdW-DF2 force constants of an adsorbate by finite differences in our DFT code (70 atoms): 856 s on 16 vCPUs (Intel Xeon)."]}